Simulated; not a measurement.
{"step": "Si–Si + HCl → Si–Cl + H–Si", "site": "a vacancy of O", "place": "5.7 Å into the amorphous SiO₂ from interface 1, strained Si₀.₇₅Ge₀.₂₅(001) under SiO₂", "stack": "SiO₂ on strained Si₀.₇₅Ge₀.₂₅(001)", "series": ["the reactions of one O vacancy (at O153, a vacancy of O) in a stack of SiO₂ on strained Si₀.₇₅Ge₀.₂₅(001), by the reagent", "the step Si–Si + HCl → Si–Cl + H–Si, at the O vacancy of amorphous SiO₂ in a stack of SiO₂ on strained Si₀.₇₅Ge₀.₂₅(001), by its depth at interface 1, strained Si₀.₇₅Ge₀.₂₅(001) under SiO₂"], "model": "The clean cell has 208 atoms and is 10.9 × 10.9 Å in the plane. It repeats 18 Å of Si₀.₇₅Ge₀.₂₅ and 12 Å of amorphous SiO₂, with no vacuum. In the plane the Si₀.₇₅Ge₀.₂₅ has r²SCAN's lattice constant of Si (a = 5.444 Å). The alloy is ordered, but its atoms that bond to the film's anions are all Si, and so are those that bear H. Its band edges are those of a 16-atom cell of another order, which in r²SCAN lay within 0.06 eV (about 10% of the gap) of the mean of six random 64-atom ones. The film is one small, fully bonded network of about 2.2 g/cm³, which stands in for the glass. The channel's atoms with one, two and three bonds to O number 2, 5 and 2 at interface 1, and 2, 5 and 0 at interface 2. The cell has the bonds of a model of SiO₂ on Si(001). That is one of 48 networks that were annealed by switching bonds under a model of springs, with six H atoms on chosen sorts of site. The learned potential PET-MAD relaxed the lowest, and r²SCAN chose among eight for a low energy, a clean gap, a small field in the channel and a usual density. The cell was aged until 47 anneals and pushes with PET-MAD proposed nothing that r²SCAN put 0.01 eV lower. r²SCAN then relaxed its atoms and its period. A real interface has many local structures, and this is only one. The disorder of so small a cell leaves a built-in field of about 0.5 V/nm in the film, in HSE06, which shifts its levels with depth. The alloy's order has two planes of pure Si and two of half Ge in turn, which a trend with depth will follow. The three planes beside interface 2 have no Ge.", "method": "Plane-wave PAW DFT in our DFT code, with waves that fade out about a cutoff of 510 eV and end at 561, the one k-point (¼, ¼, ¼) and 0.01 eV of Gaussian smearing. A model of springs sketched routes for this step, with its possible partners and the sides from which they meet. PET-MAD and another learned potential followed those, and proposed 2 routes. The meta-GGA r²SCAN took a single point at each one's top, and relaxed the ends of each, with all atoms free in a fixed lattice. It ran a climbing-image nudged elastic band of five inner images on 1 of them. The screened hybrid HSE06 then relaxed that route's ends and band again. The values in the double range-separated hybrid HISS are single points on HSE06's structures. The values in r²SCAN+rVV10 and the GGA RPBE are single points on r²SCAN's structures. The periodic images of each stage's fitted dipole are removed by this study's own model of layered dielectrics. Every functional's start, top and end were solved with a search for lower electronic states. This is one step at one site of one model, and another mechanism can be lower. The energies have no vibrations, tunnelling or temperature.", "known_errors": "Against 10 measured activation energies of H₂'s reaction with dangling bonds and of the H's loss, with zero-point terms, HSE06 was 0.35 eV off on average (16% of their size). That missed our marks, but beat predicting no change between like cases. The others' mean misses were: HISS 0.36 eV (17%), r²SCAN 0.39 eV (18%). At the Si and Ge of a channel, its barriers counted from H₂ in the gas were on average 0.33 eV too low (21%), and its energies to free an H atom 0.48 eV too high (18%). Some of the measured barriers count from H₂ dissolved in the oxide, which could move that first error by 0.1 eV (6%) either way. Those are all in Si, SiGe, SiC or SiO₂, and no other material's, passivant's or step's energy was checked. In 162 cases drawn at random, a wider search from another seed found a top over 0.1 eV lower in r²SCAN for 11, by up to 1.05 eV (65% of its barrier). In 124 cases, VASP's r²SCAN barrier on the same structures differed by 0.01 eV on average (0.9%). A site alone was relaxed once from the clean stack's structure, with no search for lower forms. ", "notes": ["In HSE06 and r²SCAN the program warned that an end may lie above its minimum, which would make the barrier from it too low.", "In HSE06 and r²SCAN an atom over 5 Å away moves by over 0.4 Å between the ends, so the energies may include a change in the stack itself.", "In HSE06 the path passes a well of at least 0.64 eV, so it is more than one step, and only one of its tops was climbed.", "In r²SCAN the path passes a well of at least 0.56 eV, so it is more than one step, and only one of its tops was climbed.", "In r²SCAN another route's start, with the reactants placed otherwise, lies 0.05 eV under this one's, so the barrier from there is that much higher."], "conventions": "The reaction energy is the end's less the start's. Each is this route's own local minimum, with the reactants or the products side by side, and their lowest form can lie well under it. Atoms keep their numbers in the clean stack, but for added ones and the site's own H, which follow those, and z runs across the layers. Each near atom is given in one periodic image, so a bond may cross the cell's edge. An IAO charge is an atom's charge in our DFT code's intrinsic atomic orbitals.", "bonds_in_HSE06": {"broken": ["Si118–Si137", "Cl209–H210"], "formed": ["Si118–Cl209", "Si137–H210"]}, "barrier_eV": {"HSE06": 1.39, "HISS": 1.43, "r²SCAN": 1.31, "r²SCAN+rVV10": 1.33, "RPBE": 1.49}, "reverse_barrier_eV": {"HSE06": 2.81, "HISS": 3.13, "r²SCAN": 2.67, "r²SCAN+rVV10": 2.64, "RPBE": 2.34}, "reaction_energy_eV": {"HSE06": -1.41, "HISS": -1.69, "r²SCAN": -1.36, "r²SCAN+rVV10": -1.31, "RPBE": -0.85}, "eV over the neutral site alone and HCl in the gas": {"start": {"HSE06": 0.31, "HISS": 0.25, "r²SCAN": 0.05, "r²SCAN+rVV10": -0.23, "RPBE": 0.76}, "top": {"HSE06": 1.71, "HISS": 1.68, "r²SCAN": 1.36, "r²SCAN+rVV10": 1.1, "RPBE": 2.25}, "end": {"HSE06": -1.1, "HISS": -1.44, "r²SCAN": -1.31, "r²SCAN+rVV10": -1.54, "RPBE": -0.09}}, "agreement_of_the_functionals": {"spread_of_the_barrier": "0.18 eV, or 13% of HSE06's barrier", "all_give_the_reaction_energy_one_sign": true}, "paths": {"HSE06": {"distance_along_it_angstrom": [0.0, 2.01, 4.52, 6.83, 7.94, 10.23, 12.6], "uncorrected_energy_eV": [0.0, -0.03, 1.39, -1.41, -1.45, -0.81, -1.41], "lengths_angstrom": {"Si118–Si137": [2.53, 2.53, 3.04, 3.74, 3.81, 3.77, 4.51], "Si118–Cl209": [3.69, 3.5, 3.22, 3.11, 3.03, 2.09, 2.03], "Si137–H210": [3.26, 3.57, 1.74, 2.53, 2.59, 1.46, 1.46], "Cl209–H210": [1.29, 1.28, 1.66, 2.65, 2.53, 2.44, 2.58]}}, "r²SCAN": {"distance_along_it_angstrom": [0.0, 1.99, 4.86, 7.05, 8.06, 10.1, 12.64], "uncorrected_energy_eV": [0.0, -0.03, 1.31, -1.23, -1.08, -0.67, -1.36], "lengths_angstrom": {"Si118–Si137": [2.52, 2.51, 3.02, 3.67, 3.6, 3.7, 4.5], "Si118–Cl209": [3.73, 3.5, 3.23, 3.12, 2.96, 2.1, 2.03], "Si137–H210": [3.22, 3.9, 1.73, 2.43, 2.36, 1.46, 1.46], "Cl209–H210": [1.29, 1.29, 1.69, 2.64, 2.54, 2.45, 2.61]}}}, "hydrogen's_vibrations_in_r²SCAN": {"moving_atoms_with_all_others_held": ["H210"], "harmonic_modes_per_cm": {"start": [316, 535, 2703], "top": ["811i", 849, 1529], "end": [813, 960, 2298]}, "zero_point_energy_to_add_eV": {"barrier": {"H": -0.073, "D": -0.052}, "reverse_barrier": {"H": -0.105, "D": -0.074}, "reaction_energy": {"H": 0.032, "D": 0.023}}}, "rates": {"about": "Estimates as (kT/h) exp(−barrier/kT), with any zero-point term above, and with no entropy or tunnelling. They are for atoms that already lie as at that end, so the supply of a reactant isn't in them. A barrier under 0.15 eV has none, nor has a path with no top between its ends, or an end that is held or that lies over a dip. The isotope ratio is from the harmonic partition functions of the modes above. An error of 0.1 eV is a factor of 18 at 125 °C, and of 6 at 400 °C.", "forward at 125 °C": {"log10_per_second": {"HSE06": -3.8, "HISS": -4.3, "r²SCAN": -2.7, "r²SCAN+rVV10": -3.0, "RPBE": -5.0}, "spread_in_decades": 2.3, "rate_over_that_with_D_for_every_moving_H": 2.4}, "forward at 400 °C": {"log10_per_second": {"HSE06": 3.3, "HISS": 3.0, "r²SCAN": 3.9, "r²SCAN+rVV10": 3.7, "RPBE": 2.5}, "spread_in_decades": 1.4, "rate_over_that_with_D_for_every_moving_H": 1.9}, "reverse at 125 °C": {"log10_per_second": {"HSE06": -21.3, "HISS": -25.4, "r²SCAN": -19.5, "r²SCAN+rVV10": -19.2, "RPBE": -15.4}, "spread_in_decades": 10.0, "rate_over_that_with_D_for_every_moving_H": 2.6}, "reverse at 400 °C": {"log10_per_second": {"HSE06": -7.1, "HISS": -9.5, "r²SCAN": -6.1, "r²SCAN+rVV10": -5.8, "RPBE": -3.6}, "spread_in_decades": 5.9, "rate_over_that_with_D_for_every_moving_H": 1.9}}, "electrons_in_HSE06": {"gap of Si₀.₇₅Ge₀.₂₅, eV": 0.91, "start": {"iao_charges": {"Cl209": -0.22, "H210": 0.22, "Si118": 1.38, "Si137": 1.41}}, "top": {"iao_charges": {"Cl209": -0.45, "H210": 0.01, "Si118": 1.53, "Si137": 1.58}, "localised orbitals over the valence edge of Si₀.₇₅Ge₀.₂₅": [{"eV": -2.72, "spin": "both", "filling": 1.0, "largest_shares": {"Cl209": 0.68}}, {"eV": -2.23, "spin": "both", "filling": 1.0, "largest_shares": {"Cl209": 0.38, "H210": 0.16, "Si118": 0.11, "Si137": 0.06}}]}, "end": {"iao_charges": {"Cl209": -0.28, "H210": -0.17, "Si118": 1.69, "Si137": 1.53}}}, "ends_in_HSE06": {"start": [{"atom": "Cl209", "bonds_angstrom": {"H210": 1.29}}, {"atom": "H210", "bonds_angstrom": {"Cl209": 1.29}}, {"atom": "Si118", "bonds_angstrom": {"O176": 1.61, "O159": 1.645, "O194": 1.667, "Si137": 2.534}, "bond_angles_degrees": [105.7, 106.5, 106.5, 106.6, 108.3, 122.2]}, {"atom": "Si137", "bonds_angstrom": {"O198": 1.627, "O193": 1.63, "O201": 1.647, "Si118": 2.534}, "bond_angles_degrees": [102.8, 102.9, 108.7, 110.4, 111.4, 120.4]}], "end": [{"atom": "Cl209", "bonds_angstrom": {"Si118": 2.025}}, {"atom": "H210", "bonds_angstrom": {"Si137": 1.458}}, {"atom": "Si118", "bonds_angstrom": {"O176": 1.605, "O159": 1.61, "O194": 1.612, "Cl209": 2.025}, "bond_angles_degrees": [102.5, 102.6, 106.9, 112.3, 115.2, 117.2]}, {"atom": "Si137", "bonds_angstrom": {"H210": 1.458, "O198": 1.626, "O193": 1.628, "O201": 1.632}, "bond_angles_degrees": [101.9, 104.9, 109.3, 112.1, 113.9, 114.5]}]}, "near_atoms_in_HSE06_angstrom": {"start": {"H210": [0.75, -1.59, 1.09], "Cl209": [1.35, -2.2, 0.13], "Si137": [-1.49, 0.01, -0.66], "Si118": [-0.24, 0.89, 1.36], "O176": [1.21, 1.4, 0.88], "O193": [-1.73, -1.55, -0.28], "O194": [0.02, -0.43, 2.34], "O201": [-0.83, 0.14, -2.17], "O198": [-2.93, 0.74, -0.84], "O159": [-0.85, 2.08, 2.32], "Si121": [2.77, 1.8, 0.83], "O147": [3.61, 0.52, 0.32], "Si132": [-2.49, -2.71, 0.56], "O179": [0.73, 3.55, -1.55], "Si125": [-0.56, -0.14, -3.77], "Si116": [0.28, -1.0, 3.85], "O182": [-1.48, -3.69, 1.34], "O145": [2.97, 2.99, -0.24], "O180": [-3.4, -1.96, 1.68], "O166": [3.95, -1.19, -1.69], "Si117": [-3.94, 1.56, -1.8], "O152": [-0.99, -1.69, -4.07], "Si140": [-1.84, 3.3, 2.78], "O165": [0.65, -2.59, 3.86], "O146": [1.51, -0.19, 4.54], "O206": [-3.67, 3.13, -1.49], "O114": [4.14, -3.48, -0.15], "H115": [4.29, -2.98, 0.66], "O164": [-4.63, 0.31, 2.3], "O168": [-5.12, -0.93, 0.07], "Si124": [4.2, -2.8, -1.61], "O177": [3.04, -3.53, -2.46], "O149": [0.12, -5.33, 0.02], "O150": [0.59, -4.82, 2.5]}, "top, those over 0.1 Å from the start": {"H210": [0.0, 0.0, 0.0], "Cl209": [1.03, -1.14, -0.64], "Si137": [-1.5, -0.13, -0.87], "Si118": [-0.05, 0.94, 1.58], "O176": [1.37, 1.54, 1.18], "O193": [-1.87, -1.6, -0.34], "O194": [0.06, -0.4, 2.47], "O201": [-1.05, 0.11, -2.4], "O198": [-2.84, 0.78, -0.79], "O159": [-0.81, 2.11, 2.41], "Si121": [2.92, 1.88, 0.87], "Si125": [-0.61, -0.2, -3.95], "Si116": [0.32, -1.04, 3.94], "O152": [-1.03, -1.76, -4.2], "O114": [3.84, -3.32, -0.09], "H115": [4.16, -2.87, 0.7], "Si124": [4.11, -2.76, -1.57]}, "end, those over 0.1 Å from the start": {"H210": [-2.21, 0.78, -0.19], "Cl209": [0.35, 0.82, 0.09], "Si137": [-2.15, -0.2, -1.26], "Si118": [0.54, 1.21, 2.07], "O176": [2.04, 1.78, 2.17], "O193": [-1.93, -1.69, -0.62], "O194": [0.32, -0.24, 2.74], "O201": [-1.05, 0.14, -2.41], "O198": [-3.55, -0.02, -2.07], "O159": [-0.43, 2.32, 2.7], "Si121": [3.22, 2.04, 1.09], "O147": [3.7, 0.59, 0.55], "Si132": [-2.52, -2.77, 0.43], "O179": [0.6, 3.42, -1.51], "Si125": [-0.74, -0.22, -3.97], "Si116": [0.44, -1.03, 4.14], "O182": [-1.4, -3.62, 1.21], "O145": [2.82, 2.9, -0.21], "O180": [-3.32, -1.96, 1.59], "O166": [3.79, -1.35, -1.36], "Si117": [-4.41, 1.33, -2.29], "O152": [-1.21, -1.79, -4.13], "Si140": [-1.62, 3.4, 2.91], "O165": [0.84, -2.6, 4.01], "O146": [1.58, -0.21, 4.96], "O206": [-3.72, 2.68, -1.65], "O114": [3.91, -3.57, 0.16], "H115": [4.3, -3.08, 0.88], "O164": [-4.44, 0.32, 2.39], "O168": [-5.05, -0.78, 0.11], "Si124": [3.99, -2.98, -1.33], "O177": [2.78, -3.67, -2.15], "O150": [0.71, -4.64, 2.38]}}, "run_times": ["r²SCAN relaxation in our DFT code (208 atoms): 37 s on 16 vCPUs (AMD EPYC).", "r²SCAN single point with a search for lower states in our DFT code, 5 runs (207 to 209 atoms): 97 to 280 s each on 16 vCPUs (AMD EPYC, Intel Xeon).", "sketches of the reaction's routes from a model of springs: 4 s on 2 vCPUs (AMD EPYC).", "searches for saddles and their ends with a learned potential, and not DFT (209 atoms): 44 s on one shared H100.", "r²SCAN single point in our DFT code, 2 runs (209 atoms): 48 s each on 16 vCPUs (AMD EPYC 9755, Intel Xeon).", "r²SCAN relaxation of a reaction's end in our DFT code, 5 runs (207 to 209 atoms): 111 to 242 s each on 16 vCPUs (AMD EPYC, AMD EPYC 9755, Intel Xeon).", "search of the reaction's routes with the learned potential PET-MAD (209 atoms): 616 s on 16 vCPUs (Intel Xeon).", "r²SCAN elastic band in our DFT code (209 atoms): 878 s on 16 vCPUs (AMD EPYC).", "HSE06 relaxation in our DFT code (208 atoms): 221 s on 16 vCPUs (AMD EPYC).", "HSE06 single point with a search for lower states in our DFT code, 2 runs (207 to 208 atoms): 29 to 34 s each on one H100.", "HSE06 relaxation of a reaction's end in our DFT code, 2 runs (209 atoms): 211 to 609 s each on 16 vCPUs (AMD EPYC, Intel Xeon).", "HSE06 elastic band in our DFT code (209 atoms): 1,899 s on 32 vCPUs (AMD EPYC).", "HSE06 single point with a search for lower states in our DFT code, 3 runs (209 atoms): 378 to 624 s each on 32 vCPUs (AMD EPYC, Intel Xeon).", "HSE06 relaxation of a reaction's end in our DFT code (207 atoms): 15 s on one H100.", "HISS single point with a search for lower states in our DFT code, 3 runs (209 atoms): 458 to 856 s each on 32 vCPUs (AMD EPYC, Intel Xeon).", "HISS single point with a search for lower states in our DFT code (208 atoms): 58 s on one H200.", "HISS single point with a search for lower states in our DFT code (207 atoms): 44 s on one H100.", "RPBE single point with a search for lower states in our DFT code, 5 runs (207 to 209 atoms): 51 to 148 s each on 16 vCPUs (AMD EPYC, Intel Xeon).", "r²SCAN+rVV10 single point with a search for lower states in our DFT code, 5 runs (207 to 209 atoms): 75 to 238 s each on 16 vCPUs (AMD EPYC, Intel Xeon, Intel Xeon 6975P-C).", "r²SCAN displacements of hydrogen in our DFT code, 3 runs (209 atoms): 108 to 174 s each on 16 vCPUs (AMD EPYC, Intel Xeon)."]}